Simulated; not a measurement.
{"formula": "VO(SO4)·3H2O", "space_group": "P2_1/c", "property": "electric field gradients and quadrupole couplings", "method": {"name": "r²SCAN+U+rVV10 (U = 1 eV on V)", "program": "dft", "known_error": "In our tests on 74 crystals, none a known magnet or with a U, 83 quadrupole couplings lay typically 10% from the measured ones, but small ones can be far off, and in four salts with nearly degenerate d orbitals Fe's Mössbauer splittings were mostly 1.6 to 3 times too large."}, "notes": ["The gradients are for atoms at rest. Vzz is the tensor's principal value of largest size. A coupling is the size of eQVzz/h, for the isotope's tabulated quadrupole moment Q (Stone, IAEA, INDC(NDS)-0833, 2021). A site's number counts its element's sites in the structure's order.", "The gradients are those of the magnetic state, whose order, uneven filling of the orbitals or slight distortion can give a site a gradient or an asymmetry that the structure's symmetry forbids. Where it makes a site's atoms differ, the largest is given. An NQR line leaves out the hyperfine field of that order, which would split it.", "Our tests had no ²H. Where water or a CH₃, NH₃ or NH₄ group turns, a measured coupling is an average, and can be far smaller.", "The remaining notes are on the crystal's structure and ground state.", "r²SCAN+U+rVV10 can choose the wrong magnetic order, or give one to a crystal that really has none.", "A U can give moments to a compound with one d electron that really has none, as it does the metal SrVO₃, and VO₂, whose ions really pair."], "caution": "Some of these results are doubtful; see the notes after them.", "structure": {"cell": {"a": 7.283, "b": 7.296, "c": 12.02, "beta": 108.91}, "sites": [["V", "4e", 0.1937, 0.2217, 0.1257], ["H", "4e", 0.0272, 0.0134, 0.3774], ["H", "4e", 0.1489, 0.5237, 0.2431], ["H", "4e", 0.3135, 0.5156, 0.0209], ["H", "4e", 0.3279, 0.1544, 0.4449], ["H", "4e", 0.4325, 0.7583, 0.3239], ["H", "4e", 0.4831, 0.7136, 0.7074], ["S", "4e", 0.261, 0.6403, 0.488], ["O", "4e", 0.0688, 0.6955, 0.4961], ["O", "4e", 0.1035, 0.0335, 0.6649], ["O", "4e", 0.1783, 0.0942, 0.2287], ["O", "4e", 0.2449, 0.096, 0.4836], ["O", "4e", 0.2612, 0.6492, 0.3664], ["O", "4e", 0.3058, 0.049, 0.0339], ["O", "4e", 0.4088, 0.7334, 0.0634], ["O", "4e", 0.4699, 0.1877, 0.7073]], "relaxed_in": "r²SCAN+U+rVV10 (U = 1 eV on V)", "starting_structure": "a measured one from the Crystallography Open Database"}, "values": {"sites": {"V": {"Vzz_1e21_V_per_m2": 1.63, "asymmetry": 0.05, "Vzz_axis": "towards a neighbouring O", "isotope": "51V", "quadrupole_coupling_size_MHz": 2.05, "highest_NQR_line_MHz": 0.44}, "H1": {"Vzz_1e21_V_per_m2": 3.27, "asymmetry": 0.16, "isotope": "2H", "quadrupole_coupling_size_MHz": 0.226, "highest_NQR_line_MHz": 0.178}, "H2": {"Vzz_1e21_V_per_m2": 3.29, "asymmetry": 0.14, "isotope": "2H", "quadrupole_coupling_size_MHz": 0.228, "highest_NQR_line_MHz": 0.179}, "H3": {"Vzz_1e21_V_per_m2": 3.24, "asymmetry": 0.1, "isotope": "2H", "quadrupole_coupling_size_MHz": 0.224, "highest_NQR_line_MHz": 0.174}, "H4": {"Vzz_1e21_V_per_m2": 3.85, "asymmetry": 0.1, "isotope": "2H", "quadrupole_coupling_size_MHz": 0.266, "highest_NQR_line_MHz": 0.207}, "H5": {"Vzz_1e21_V_per_m2": 3.16, "asymmetry": 0.14, "isotope": "2H", "quadrupole_coupling_size_MHz": 0.218, "highest_NQR_line_MHz": 0.172}, "H6": {"Vzz_1e21_V_per_m2": 3.11, "asymmetry": 0.13, "isotope": "2H", "quadrupole_coupling_size_MHz": 0.215, "highest_NQR_line_MHz": 0.168}, "S": {"Vzz_1e21_V_per_m2": 1.5, "asymmetry": 0.69, "isotope": "33S", "quadrupole_coupling_size_MHz": 2.52, "highest_NQR_line_MHz": 1.35}, "O1": {"Vzz_1e21_V_per_m2": 14.2, "asymmetry": 0.2, "isotope": "17O", "quadrupole_coupling_size_MHz": 8.76, "highest_NQR_line_MHz": 2.61}, "O2": {"Vzz_1e21_V_per_m2": -14.5, "asymmetry": 0.52, "isotope": "17O", "quadrupole_coupling_size_MHz": 8.95, "highest_NQR_line_MHz": 2.56}, "O3": {"Vzz_1e21_V_per_m2": -3.61, "asymmetry": 0.18, "isotope": "17O", "quadrupole_coupling_size_MHz": 2.24, "highest_NQR_line_MHz": 0.666}, "O4": {"Vzz_1e21_V_per_m2": -12.3, "asymmetry": 0.86, "isotope": "17O", "quadrupole_coupling_size_MHz": 7.63, "highest_NQR_line_MHz": 2.07}, "O5": {"Vzz_1e21_V_per_m2": 13.5, "asymmetry": 0.15, "isotope": "17O", "quadrupole_coupling_size_MHz": 8.35, "highest_NQR_line_MHz": 2.49}, "O6": {"Vzz_1e21_V_per_m2": 14.2, "asymmetry": 0.18, "isotope": "17O", "quadrupole_coupling_size_MHz": 8.81, "highest_NQR_line_MHz": 2.63}, "O7": {"Vzz_1e21_V_per_m2": 13.5, "asymmetry": 0.15, "isotope": "17O", "quadrupole_coupling_size_MHz": 8.36, "highest_NQR_line_MHz": 2.5}, "O8": {"Vzz_1e21_V_per_m2": -12.4, "asymmetry": 0.64, "isotope": "17O", "quadrupole_coupling_size_MHz": 7.69, "highest_NQR_line_MHz": 2.16}}}, "ground_state": {"method": "r²SCAN+U+rVV10", "program": "dft", "energy_above_hull_meV_per_atom": 2, "magnetic_order": "ferromagnetic", "kind_of_order_is_decided_in_this_method": false}, "notes_on_the_results": {"notes": ["Among the atoms of V, Vzz lies along 2 different directions.", "By Löwdin's projections, V's d orbitals hold 3.22 electrons, and dxy + dx²−y² − (dxz + dyz)/2 − dz² is +0.21, with z along the axis of Vzz. These counts move charge from anions to cations, so they compare only between sites with like neighbours, and to about 0.03 electron. A positive imbalance makes Vzz more positive, but uneven p orbitals, which aren't counted, often outweigh it.", "Where the asymmetry is near 1, Vzz's sign and axis say little.", "The remaining notes are on the crystal's structure and ground state.", "The magnetic order is undecided, since the lowest states are too close to rank with confidence.", "The electrons with a U may settle in several states, and this is the lowest that a search found in this cell."]}, "run_times": {"this_property": ["r²SCAN+U+rVV10 single point with electric field gradients (64 atoms, 75 k-points, spin-polarised): 46 s on 16 vCPUs (AMD EPYC).", "r²SCAN+U+rVV10 single point (64 atoms, 75 k-points, spin-polarised): 2.5 min on 16 vCPUs (Intel Xeon).", "Together these used 53 vCPU-minutes."]}}